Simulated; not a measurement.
{"formula": "RbF", "space_group": "Fm-3m", "property": "the elastic constants, and the bulk, shear and Young's moduli", "method": {"name": "small strains, starting from the crystal as relaxed in vdW-DF2", "program": "VASP 6.6.1", "run_in": "vdW-DF2", "as_run": ["VASP strained the relaxed crystal, in vdW-DF2."], "in_general": "The cell is strained slightly along each independent direction, its atoms are relaxed, and the elastic constants are read from the stresses, in the ground state's own method and magnetic order. The moduli are Hill's means for a dense polycrystal at 0 K. They say how a perfect crystal gives at first, and nothing of when it yields or breaks. Our DFT code, VASP or ABINIT gives the forces and stresses, and our own scripts fit the constants to them. Outside our DFT code they also relax the atoms, and they correct VASP's stress for its cutoff."}, "notes": ["VASP strained the relaxed crystal, in vdW-DF2."], "values": {"bulk_modulus_in_GPa": 29, "shear_modulus_in_GPa": 15, "Young's_modulus_in_GPa": 38}, "structure": {"cell": {"a": 5.732}, "sites": [["Rb", "4a", 0, 0, 0], ["F", "4b", 0.5, 0.5, 0.5]], "relaxed_in": "vdW-DF2", "starting_structure": "a measured one from the Crystallography Open Database"}, "notes_on_the_results": {"notes": ["Elastic constants in GPa (atoms relaxed under strains of about 1%): C₁₁ = 63.1, C₁₂ = 11.8, C₄₄ = 10.3.", "A polycrystal, by Hill's mean: bulk modulus 28.9 GPa, shear modulus 15.0 GPa, Young's modulus 38.4 GPa, Poisson's ratio 0.28."]}, "run_times": {"this_calculation": ["The learned potential PET-OMat, finite-difference Hessian to precondition DFT's relaxation, 2 runs (2 atoms): 1 s each on 4 vCPUs (AMD EPYC).", "VASP, vdW-DF2 relaxation in a fixed cell for the elastic constants, 2 runs (2 atoms, 7×7×7 k-mesh, 1 step): 18 to 24 s each on 16 vCPUs (AMD EPYC).", "Together these used 11 vCPU-minutes."]}}